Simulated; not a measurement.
{"formula": "Gd2Sn2O7", "space_group": "Fd-3m", "property": "a calculation that gave no result", "of": {"calculation": "a search for hops corrected by DFT", "settings": {"ion": "O", "by": "interstitial", "charge": 0, "directions": 1}}, "method": {"name": "a search for hops corrected by DFT, for the crystal as relaxed in r²SCAN", "program": "UPET 0.3.1, and the DFT code"}, "notes": ["The remaining notes are on the crystal's structure and ground state.", "The gap in r²SCAN is typically 20 to 30% too narrow, by our tests.", "r²SCAN can choose the wrong magnetic order, or give one to a crystal that really has none."], "structure": {"origin_choice": 2, "cell": {"a": 10.478}, "sites": [["Gd", "16c", 0, 0, 0], ["Sn", "16d", 0.5, 0.5, 0.5], ["O", "8a", 0.125, 0.125, 0.125], ["O", "48f", 0.4144, 0.125, 0.125]], "relaxed_in": "r²SCAN", "starting_structure": "a calculated one from the Materials Project"}, "ground_state": {"method": "r²SCAN", "program": "dft", "energy_above_hull_meV_per_atom": 0, "magnetic_order": "antiferromagnetic"}, "notes_on_the_results": {"notes": ["No barrier is given for interstitial O in a neutral cell, since one candidate hop's saddle wasn't reached or wasn't sought, and the learned potential's rough energy halfway along it leaves open that this hop gives a lower path. The search ran in the learned potential PET-OMat, in a supercell of 88 atoms that repeats every 10.5 Å, with the crystal's lattice held. The supercell is neutral, but its interstitial may pass charge to the crystal's bands, and a real one may be charged. As the potential relaxes it in this supercell, without DFT, the interstitial can rest in several forms. Form A is at (0.12, 0.62, 0.12), with 4 Sn at 2.14 Å and 6 O at 2.48 Å. Form B, which is 0.02 eV higher, is at (0.05, 0.05, 0.20), with 1 O at 1.48 Å. Form C, which is 0.25 eV higher, is at (0.08, 0.38, 0.38), with 1 O at 1.46 Å. Form D, which is 0.93 eV higher, is at (0.15, 0.30, 0.36), with 1 Sn at 2.04 Å and 1 O at 1.46 Å. In r²SCAN, form B is the lowest, and form C is 0.25 eV higher, form D is 0.88 eV higher and form A is 2.04 eV higher. Energies are counted from the interstitial's lowest form, and the potential's values, in the same supercell, are in brackets. Those, and the lengths of the hops, come from structures that the potential relaxed and DFT didn't. The interstitial's hops calculated in r²SCAN are one from form B to form B, in which 2 atoms move together, by 1.32 and 1.32 Å, with its saddle at 0.53 eV (0.46); one from form B to form D, in which 2 atoms move together, by 2.65 and 0.86 Å, at 0.91 eV (0.97); one from form D to form D, in which 2 atoms move together, by 0.86 and 0.86 Å, at 0.92 eV (0.97). For the lowest interstitial, the saddle at 0.53 eV and the saddle at 0.91 eV, DFT's energy is that of a structure which the potential relaxed and DFT didn't. The potential's own energies, on structures that it relaxed and DFT didn't, give 0.97 eV in this supercell. Taken as they stand, DFT's give a path in all three directions at 0.92 eV. That figure fails a check, so it may be far off, and doesn't count as a value. The potential's own figures are also in doubt, since the interstitial's forms shift against each other by 0.59 eV between supercells of 88 and 176 atoms. Within one search, any second potential only recalculates the energies, with no atom moved, and its figures aren't given here."]}, "run_times": {"this_calculation": ["The learned potential PET-OMat, relaxations and nudged elastic bands for an interstitial's hops (89 atoms, at least 8 paths, minima and saddles relaxed again with 177 atoms): 58 min on 16 vCPUs (Intel Xeon).", "The learned potential PET-OMat, finite-difference Hessian to precondition DFT's steps, 7 runs (89 atoms): 1.7 to 1.8 min each on 4 vCPUs (AMD EPYC), summing to 12 min.", "r²SCAN single point, 15 runs (89 atoms, 1 k-point, spin-polarised): 24 to 28 s each on 16 vCPUs (AMD EPYC), summing to 6.5 min.", "Together these used 18 vCPU-hours."]}}